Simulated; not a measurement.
{"film": "TiAl", "face": "γ-TiAl(110)", "precursor": "TiI4", "co_reactants": ["AlI3", "H2"], "about": "A calculated cycle of thermal atomic layer deposition (ALD), in growth on one face of the film itself, so it says nothing of nucleation on another material. Its values are calculated, and use a measurement only where they say so. The precursor and the process may never have been tried, and volatility wasn't calculated. * marks an adsorbed species, (g) a gas and (s) a solid. Formulas show which atoms are joined, and no multiple bonds.", "caveat": "In rev-vdW-DF2's tests of this slab with Cl, CO and an adatom, a finer k-mesh than the energies' moved an energy of adsorption by up to 0.02 eV (1.3%), a wider cell (where the site was the same) by 0.02 eV (1.4%), and more held layers by 0.09 eV (6.0%), where the percentages are of those energies' mean size. The film is taken to be this form of the crystal, though it may grow in another, or be amorphous. The clean slab has no moment in rev-vdW-DF2, but r²SCAN+rVV10 has a magnetic state that is 5 meV an atom lower, which isn't used.", "series": ["Thermal ALD on γ-TiAl(110) with AlI3 and then H2, in which the metal's precursor changes", "Thermal ALD on γ-TiAl(110) from TiI4, in which the co-reactant changes", "Thermal ALD from TiI4 and AlI3 and then H2, in which the film or its face changes"], "conditions": "TiI4 at 10 Pa for 2 s, then AlI3 at 100 Pa for 10 s, then H2 at 100 Pa for 10 s, each followed by 5 s in vacuum. Single AlI3 units are in equilibrium with larger molecules, which are taken to land as such units with no barrier.", "method": {"slab": "The slab was cut from the crystal at rev-vdW-DF2's lattice (a = 2.808, c = 4.064 Å), and is 8.4 Å thick, with its lowest 57% of atoms held and Al outermost. Its indices are those of the usual four-atom cell, whose a is √2 times that one. In rev-vdW-DF2 it had the lowest surface energy, by only 1 to 3%, of 8 endings of 5 low-index faces that aren't polar, each in its smallest cell, at chemical potentials midway between those of the film's equilibria with its two neighbouring solids.", "dft": "Plane-wave PAW DFT in our DFT code. Each adsorbed fragment and each step was calculated alone on a slab about 11 to 14 Å wide. Learned potentials proposed poses and paths, and rev-vdW-DF2 gave the structures and the adsorbates' harmonic vibrations. r²SCAN+rVV10, optB88-vdW and RPBE are single points on those. optB88-vdW is close kin to rev-vdW-DF2, so their agreement shows little. RPBE has no dispersion, and can leave a molecule unbound on those structures, which acts as a false barrier to its landing, so its kinetics means little for bulky precursors. r²SCAN+rVV10 would make this slab a magnet, so for states with a moment it ran without spin, and rev-vdW-DF2's change with spin was added. ", "network": "The steps were listed by rule: the loss of each ligand, the scissions of small fragments, chosen transfers of H and of ligands, and the ways to volatile products. A step outside that list may be faster. A metal complex or silane that any of our cycles doses is taken only in the pose in which it lands, even where a step makes it on the face. Some have a form that is lower by 0.2 to about 2 eV, so such a step can be far too slow. The co-reactant by itself runs on all this cycle's steps, which depend on the precursor's ligands, so its own deposit, and whether growth counts as self-limited, can differ greatly between cycles on one face.", "rates": "Harmonic transition-state theory, on the adsorbates' own modes less a saddle's lowest, with those under 50 cm⁻¹ raised to that, and ideal gases with their full entropy. There's no tunnelling, and equivalent paths count once. Diffusion and a molecule's landing in its adsorbed state are assumed to have no barrier. An atom joins or leaves a solid, with no barrier, as a bare adatom. On a flat face a lone one usually lies well above the solid, so the last ligand may leave more easily at a real step or island. A metal atom can also do so with one of the face's O, as at a kink, and in a further run with one halogen. Either can give etching, which may or may not be real. Where DFT's layers of a compound film's own elements, or of Al or Zn, gather into islands, atoms also pass straight between those and the solids, which can speed etching as well as growth, though a step's values are a lone adatom's. Other atoms first have to leave theirs.", "simulation": "Our own mean-field rate equations, with 15 sites a nm² and nothing fitted to measurements, ran from the clean face for up to 100 cycles. Residues can go on building up for thousands, so even a growth that isn't marked as still changing may later fall, or stop. By-products never return, one with a metal, Si or B but no C or H leaves no faster than its vapour pressure in that functional allows (where it isn't also a reactant, and the calculated solids and 100 Pa of O2 can make it up; RPBE's is often many powers of ten above the others', and can give false etching), and the face keeps its structure. In a cycle, residues stay on top and block the face, and a solid that their chemical potentials favour is only noted. The precursor was also run by itself, on the steps that all its cycles on this face share, and once more with its metal's carbides, nitrides, oxides and phosphides free to grow and one atomic layer of the film within reach. Any carbon of its own can also become graphite, with no barrier, in a third such run, and in no other. In those three its own O, and its N except on a nitride, are crowded as its other fragments are. No other solid has a surface of its own, so the model can miss the growth of an oxide that ends a real window. The cycles ended sooner only where they repeated exactly, or were very slow to integrate. Any others are marked as still changing if their deposit varied by over 5% plus 0.005 atoms a nm² in the last 30, unless they swing. A swing's mean can depend on the time steps. The metal and each calculated compound of the film's two elements can grow, with no barrier to nucleation or to mixing, though a bare metal atom reaches a compound only through its pure solid, and one atomic layer of the earlier film can react in each cycle, or in the whole of a reactant's run by itself. Many windows rest on that depth. Bare foreign adatoms that are under 1e-20 a site name no solid, unless the face also holds islands of them, or bare carbon chains. A gas whose solids weren't calculated is assumed to have another halide's vapour pressure: TiI3 takes TiBr3's. In rev-vdW-DF2 at 300 °C, 37 pairs of one metal's like chlorides, bromides and iodides, of which at least one was under 100 Pa, differed by a mean 0.8 powers of ten (6% of the free energy of vaporisation), and Mo's and Rh's fluorides by up to 4.", "crowding": "A fragment's binding weakens as in DFT's layers of it, or of one with the same two or more atoms other than H, and steeply beyond the densest, which a small cell can make too sharp for a large ligand. Any other, and NH3, is raised by the layer's spreading pressure times its van der Waals footprint, and if it's volatile by at most its binding. Any attraction in DFT's layers is left out, unless single atoms gather into islands. A gas with a calculated vapour pressure counts as volatile above 1e-4 Pa, a sharp switch that can itself start or stop the growth. Only this cycle's own layers lend their curves, so another cycle on this face may crowd the same fragment differently. A molecule that may lie on top of the layer takes almost no room, so one that evaporates slowly can pile up past a layer. A metal complex's saddle is raised as its reactants are, and any other by the mean of its two sides. There are no hydrogen bonds between unlike species, so NH3 and H2O are hindered too much. In 5678 of our rev-vdW-DF2 calculations of a fragment or a saddle in a layer of another, made after this rule was chosen, the mean rise was 0.52 eV, and 0.80 eV by this rule, whose mean error was 0.50 eV (77% of the rises' mean size). 40% of those layers were of O, CO, Cl or F, and 75% on pure metals. A full layer can jam, since a step's products need their whole size in it, which can give a false lack of growth. Growth can be very sensitive to those sizes: making one residue 7% smaller cut one cycle's a hundredfold, and giving fragments that differ only in H their own sizes, in place of one, moved some onsets by over 200 K, in several functionals alike. The model also assumes that H crowds only H, that bare metal atoms crowd only each other, that a co-reactant's own O, N, halogen, Si, B, Al or Zn species crowd only each other (but for O beside a halide or oxide precursor), and that all the rest crowd each other. In DFT's layers those groups do crowd each other. The assumption stands in for a real layer's defects and for reactions on top of it, so the groups' amounts can add up to more than a real face holds. One further run has a single group."}, "checks_against_measurements": ["This model missed our pass mark against published processes (70% of each outcome right, and temperatures within 50 K, better than guessing their median and 75% in order). So did an earlier version, whose cases guided its changes. It ran at its own doses, on flat faces, and is fitted to no case, but wasn't built blind to any. Growth counted, self-limited or not, at any temperature that the paper tried, unless one foreign solid stayed favoured. The figures are rev-vdW-DF2's. Its new cases are too few for a pass. Of 6 processes that grew the metal, it grew it in 3, but all of those are just old cases with one more dose. In 6 that grew an oxide or a nitride, it grew no metal, but nothing else either. For 7 precursors, its temperatures of decomposition were a mean 219 K from the published ones (42% of the absolute temperature; +162 K with its sign), or 120 K (23%; +40 K) if their carbon can become graphite, against 85 K for guessing their median. Many of the published ones are only upper bounds, and one is disputed. On the old cases, which are no test of the changes, it grew the metal in 19 of the 24 that did (RPBE in 4, and rev-vdW-DF2 in 2 if every adsorbate crowds every other), and wrongly in 3 of the 11 that didn't. It was off by 78 K (16%; +58 K) in 18 lowest reported temperatures of growth, against 47 K for guessing, and by 267 K (50%; +255 K) in 8 of decomposition, or 126 K (24%; +37 K) with graphite, against 86 K. Temperatures outside 50 to 650 °C count as those ends, and without graphite 9 of the 15 precursors didn't decompose below 650 °C. Most of the processes that grew the metal burn the ligands of Ru, Rh or Ir, and none confirms the model's growth from a chloride, or of a silicide or an aluminide.", "Against the tabulated enthalpies of 26 whole reactions of 12 precursors (halides, carbonyls and RuO₄), for each molecule of precursor, the mean absolute error was 1.57 eV (47% of the mean size) in rev-vdW-DF2, 1.59 (47%) in r²SCAN+rVV10, 1.94 (57%) in optB88-vdW and 1.76 (52%) in RPBE. Every one was too far uphill in every method, so the methods' spread doesn't show this error. VASP repeated three of them in all but RPBE, and was a further 0.05 to 0.36 eV uphill (2% to 13% of the error). In rev-vdW-DF2, 93 differences between them of over 0.3 eV (5.1 on average) were 15% off, and 95% had the right sign. So rev-vdW-DF2 missed our pass mark (0.5 eV and 15%). For 3 that burn two precursors' ligands, the mean absolute error was 5.53 eV (8.9% of the mean size) in rev-vdW-DF2, 4.46 (7.1%) in r²SCAN+rVV10, 5.67 (9.1%) in optB88-vdW and 4.88 (7.8%) in RPBE. So rev-vdW-DF2 missed our pass mark (the same).", "Against 15 barriers of small molecules on Ru, Rh, Ir and NiAl, derived from measurements (three are those of functionals that match molecular beams, one of them RPBE), the mean absolute error was 0.41 eV (46% of the mean size) in rev-vdW-DF2, 0.50 (55%) in r²SCAN+rVV10, 0.35 (39%) in optB88-vdW and 0.16 (18%) in RPBE. On average rev-vdW-DF2 put the 7 from the gas 0.56 eV (77%) too low, the 5 splittings on the surface 0.29 eV (31%) too low and the 3 recombinations 0.28 eV (22%) too high. In rev-vdW-DF2, 29 differences between them of over 0.2 eV (0.87 on average) were 58% off, and 86% had the right sign. So rev-vdW-DF2 missed our pass mark (0.2 eV and 25%, with differences under 50% off and 85% right in sign). RPBE met it. Trends between faces are barely tested. No measured case had a halogen, a precursor or a large ligand, or was on Mo or a silicide.", "Against 9 binding energies of H, O and small molecules on Ru, Rh and Ir, derived from measurements, the mean absolute error was 0.33 eV (29% of the mean size) in rev-vdW-DF2, 0.49 (43%) in r²SCAN+rVV10, 0.33 (29%) in optB88-vdW and 0.29 (25%) in RPBE. In rev-vdW-DF2, all of them were too strong. RPBE's error is mostly that of NH₃ and two alkanes, which it binds too weakly or not at all. In rev-vdW-DF2, 7 differences between them of over 0.2 eV (0.61 on average) were 25% off, and 100% had the right sign. So rev-vdW-DF2 missed our pass mark (0.2 eV and 25%, with differences under 50% off and 85% right in sign). Trends between faces are barely tested. No measured case had a halogen, a precursor or a large ligand, or was on Mo or a compound."], "this_network": {"fragments": 21, "steps": {"with a saddle": 17, "with no saddle on their lowest proposed path": 3, "with an estimated top": 5, "dropped, since a fragment of theirs falls apart by itself": 1, "left out for want of a value": 2}, "layers": 4, "left_out": ["AlI* + H* → Al* + HI*", "TiI4* + H* → TiI3* + HI*"]}, "how_steps_are_given": "Each functional's list is the reaction energy and the barrier (electronic, in eV), and log10 of the rate constant per second at 200, 300 and 400 °C. All are for the bare face, and count from reactants that lie apart, so crowding changes them. A rate is the constant times each reactant's coverage, and a landing's is for one site at its dose's pressure. The bonds and the prefactor are rev-vdW-DF2's, and the prefactor goes with the electronic barrier at 300 °C. The lists of fastest steps rank only scissions, chosen transfers and desorption, and not additions or most other reverse steps, which may be faster.", "cycle": {"simulation": "rev-vdW-DF2's at 400 °C", "outcome": "etching; a dose converts or removes nearly all of the main solid within reach, so the amounts may depend on that assumed depth", "route": "A closed route for one unit of film, which doesn't run at any useful rate. It's pieced together from the commonest steps in any of that simulation's cycles, with a preference for taking up a co-reactant and for ordinary by-products.", "net": {"reaction": "TiI4(g) + 3/5 [AlI3]2(g) + 7/2 H2(g) → TiAl(s) + 1/5 AlI3(g) + 7 HI(g)", "electronic energy, and free energy at 200, 300 and 400 °C with each gas at 1 bar, in eV": {"rev-vdW-DF2": [6.98, 5.26, 4.95, 4.64], "r²SCAN+rVV10": [7.37, 5.65, 5.34, 5.03], "optB88-vdW": [7.48, 5.76, 5.45, 5.15], "RPBE": [6.63, 4.91, 4.59, 4.29]}, "agreement": "The functionals agree on the sign at 300 °C, where they differ by up to 0.86 eV, or 17% of its mean size.", "by_other_methods": {"about": "Enthalpy at 298 K, partly from measurement. The gases and the solid's free atoms are in each method, in Gaussians, with rev-vdW-DF2's vibrations. The atoms condense by their elements' measured enthalpies of sublimation (CRC Handbook, 2000), and a compound forms from its elements in rev-vdW-DF2. It has no spin–orbit coupling, whose lowering of a heavy atom would put deposition further downhill. No rate or simulation uses it. Against the tabulated enthalpies of 12 reductions of gaseous halides and oxides by H₂, the mean absolute error was 0.46 eV (20% of the mean size) in ωB97M-V, 0.55 (23%) in ωB97M(2) and 0.35 (15%) in CCSD(T). So ωB97M-V missed our pass mark (0.5 eV and 15%). On the 26 reactions by which the slabs' methods were checked, the mean absolute error was 0.72 eV (21% of the mean size) in ωB97M-V, 0.85 (25%) in ωB97M(2) and 0.32 (9.4%) in CCSD(T). On the 3 that burn ligands, the mean absolute error was 1.68 eV (2.7% of the mean size) in ωB97M-V, 1.68 (2.7%) in ωB97M(2) and 0.32 (2.1%) in CCSD(T) (on the 1 that gave a value). No scored case had Rh or Ir.", "enthalpy_at_25_°C_eV": {"CCSD(T)": 6.67, "ωB97M-V": 5.66, "ωB97M(2)": 6.86}}}, "doses": [{"dose": "TiI4", "sum": "1/5 TiAl(s) + TiI4(g) → 1/5 AlI3(g) + TiI3* + 1/5 TiI2*", "steps": [{"step": "TiI4(g) → TiI4*", "rev-vdW-DF2": [-0.99, 0.0, 3.5, 3.5, 3.5], "r²SCAN+rVV10": [-0.96, 0.0, 3.5, 3.5, 3.5], "optB88-vdW": [-1.12, 0.0, 3.5, 3.5, 3.5], "RPBE": [-0.17, 0.0, 0.8, 0.7, 0.7]}, {"step": "TiI4* → TiI3* + I*", "note": "Its top is the highest of several saddles.", "rev-vdW-DF2": [-1.47, 0.13, 10.5, 10.8, 10.9], "r²SCAN+rVV10": [-1.61, 0.11, 10.7, 10.9, 11.1], "optB88-vdW": [-1.33, 0.17, 10.1, 10.5, 10.7], "RPBE": [-1.08, 0.22, 9.6, 10.0, 10.3], "bonds_at_the_saddle": "Ti–I 2.75 Å", "log10_prefactor": 11.9}, {"step": "TiAl(s) → Ti(s) + Al*", "times": "1/5", "reaction_energy_eV": {"rev-vdW-DF2": 1.06, "r²SCAN+rVV10": 1.22, "optB88-vdW": 1.03, "RPBE": 1.1}}, {"step": "Ti(s) → Ti*", "times": "1/5", "reaction_energy_eV": {"rev-vdW-DF2": 0.58, "r²SCAN+rVV10": 0.61, "optB88-vdW": 0.57, "RPBE": 0.46}}, {"step": "Al* + I* → AlI*", "times": "1/5", "rev-vdW-DF2": [-0.74, 0.03, 12.0, 12.1, 12.1], "r²SCAN+rVV10": [-0.89, 0.06, 11.7, 11.8, 11.9], "optB88-vdW": [-0.74, 0.03, 12.0, 12.0, 12.1], "RPBE": [-0.85, 0.0, 12.5, 12.4, 12.4], "bonds_at_the_saddle": "Al–I 3.29 Å", "log10_prefactor": 12.3}, {"step": "AlI* + I* → AlI2*", "times": "1/5", "rev-vdW-DF2": [-0.17, 0.05, 11.7, 11.8, 11.9], "r²SCAN+rVV10": [-0.19, 0.06, 11.6, 11.7, 11.8], "optB88-vdW": [-0.16, 0.05, 11.7, 11.8, 11.8], "RPBE": [-0.13, 0.12, 11.0, 11.2, 11.4], "bonds_at_the_saddle": "Al–I 3.24 Å", "log10_prefactor": 12.2}, {"step": "AlI2* + I* → AlI3(g)", "times": "1/5", "note": "No minimum was found for AlI3*, whose pieces stand for it.", "rev-vdW-DF2": [2.36, 2.36, -7.3, -3.2, -0.3], "r²SCAN+rVV10": [2.47, 2.47, -8.5, -4.1, -1.1], "optB88-vdW": [2.33, 2.33, -7.1, -2.9, -0.1], "RPBE": [1.45, 1.45, 4.8, 6.5], "log10_prefactor": 17.6}, {"step": "Ti* + I* → TiI*", "times": "1/5", "rev-vdW-DF2": [-0.83, 0.04, 11.7, 11.8, 11.8], "r²SCAN+rVV10": [-0.94, 0.05, 11.6, 11.7, 11.8], "optB88-vdW": [-0.84, 0.02, 12.0, 12.0, 12.0], "RPBE": [-0.87, 0.0, 12.3, 12.3, 12.3], "bonds_at_the_saddle": "Ti–I 5.29 Å", "log10_prefactor": 12.1}, {"step": "TiI* + I* → TiI2*", "times": "1/5", "rev-vdW-DF2": [-0.63, 0.09, 11.4, 11.6, 11.7], "r²SCAN+rVV10": [-0.74, 0.11, 11.2, 11.4, 11.6], "optB88-vdW": [-0.62, 0.12, 11.1, 11.3, 11.5], "RPBE": [-0.57, 0.29, 9.3, 9.8, 10.2], "bonds_at_the_saddle": "Ti–I 3.81 Å", "log10_prefactor": 12.4}]}, {"dose": "AlI3", "sum": "3/5 [AlI3]2(g) + TiI3* + 1/5 TiI2* → 6/5 TiAl(s) + 7 I*", "steps": [{"step": "[AlI3]2(g) → 2 AlI2* + 2 I*", "times": "3/5", "note": "No minimum was found for AlI3*, whose pieces stand for it.", "rev-vdW-DF2": [-3.71, 0.0, 3.1, 1.4, 0.2], "r²SCAN+rVV10": [-3.8, 0.0, 4.0, 2.5, 1.1], "optB88-vdW": [-3.62, 0.0, 3.4, 1.7, 0.4], "RPBE": [-2.27, 0.0, -0.9, -1.9, -2.6]}, {"step": "TiI3* → TiI2* + I*", "rev-vdW-DF2": [0.22, 0.32, 8.8, 9.4, 9.8], "r²SCAN+rVV10": [0.24, 0.35, 8.5, 9.2, 9.6], "optB88-vdW": [0.19, 0.27, 9.4, 9.9, 10.2], "RPBE": [0.03, 0.13, 10.8, 11.1, 11.2], "bonds_at_the_saddle": "Ti–I 4.63 Å", "log10_prefactor": 12.2}, {"step": "AlI2* → AlI* + I*", "times": "6/5", "rev-vdW-DF2": [0.17, 0.22, 10.1, 10.5, 10.8], "r²SCAN+rVV10": [0.19, 0.25, 9.7, 10.2, 10.5], "optB88-vdW": [0.16, 0.21, 10.1, 10.5, 10.8], "RPBE": [0.13, 0.24, 9.9, 10.3, 10.6], "bonds_at_the_saddle": "Al–I 3.24 Å", "log10_prefactor": 12.4}, {"step": "TiI2* → TiI* + I*", "times": "6/5", "rev-vdW-DF2": [0.63, 0.72, 6.2, 7.1], "r²SCAN+rVV10": [0.74, 0.85, 3.5, 5.0, 6.1], "optB88-vdW": [0.62, 0.74, 4.6, 6.0, 6.9], "RPBE": [0.57, 0.86, 3.4, 5.0, 6.1], "bonds_at_the_saddle": "Ti–I 3.81 Å", "log10_prefactor": 12.5}, {"step": "AlI* → Al* + I*", "times": "6/5", "rev-vdW-DF2": [0.74, 0.77, 4.5, 5.9, 6.9], "r²SCAN+rVV10": [0.89, 0.95, 2.6, 4.3, 5.6], "optB88-vdW": [0.74, 0.77, 4.4, 5.9, 6.9], "RPBE": [0.85, 0.85, 3.9, 5.4, 6.5], "bonds_at_the_saddle": "Al–I 3.29 Å", "log10_prefactor": 12.7}, {"step": "TiI* → Ti* + I*", "times": "6/5", "rev-vdW-DF2": [0.83, 0.88, 2.8, 4.5, 5.6], "r²SCAN+rVV10": [0.94, 0.99, 1.7, 3.5, 4.8], "optB88-vdW": [0.84, 0.86, 3.0, 4.6, 5.7], "RPBE": [0.87, 0.87, 3.1, 4.7, 5.8], "bonds_at_the_saddle": "Ti–I 5.29 Å", "log10_prefactor": 12.2}, {"step": "Ti* → Ti(s)", "times": "6/5", "reaction_energy_eV": {"rev-vdW-DF2": -0.58, "r²SCAN+rVV10": -0.61, "optB88-vdW": -0.57, "RPBE": -0.46}}, {"step": "Ti(s) + Al* → TiAl(s)", "times": "6/5", "reaction_energy_eV": {"rev-vdW-DF2": -1.06, "r²SCAN+rVV10": -1.22, "optB88-vdW": -1.03, "RPBE": -1.1}}]}, {"dose": "H2", "sum": "7/2 H2(g) + 7 I* → 7 HI(g)", "steps": [{"step": "H2(g) → H2*", "times": "7/2", "rev-vdW-DF2": [-0.05, 0.0, 5.8, 5.7, 5.7], "r²SCAN+rVV10": [-0.04, 0.0, 5.8, 5.7, 5.7], "optB88-vdW": [-0.06, 0.0, 5.8, 5.7, 5.7], "RPBE": [0.0, 0.0, 5.8, 5.7, 5.7]}, {"step": "H2* → 2 H*", "times": "7/2", "rev-vdW-DF2": [-1.09, 0.55, 4.8, 5.8, 6.5], "r²SCAN+rVV10": [-1.23, 0.55, 4.8, 5.8, 6.5], "optB88-vdW": [-1.04, 0.57, 4.6, 5.6, 6.3], "RPBE": [-0.81, 0.66, 3.6, 4.8, 5.6], "bonds_at_the_saddle": "H–H 0.78 Å", "log10_prefactor": 10.6}, {"step": "H* + I* → HI*", "times": "7", "note": "Its top isn't a converged saddle, but is held where a learned potential's was.", "rev-vdW-DF2": [1.74, 1.81, 0.9], "r²SCAN+rVV10": [1.87, 1.92, -6.0, -2.4, 0.1], "optB88-vdW": [1.74, 1.82, -5.0, -1.6, 0.8], "RPBE": [1.58, 1.6, -2.8, 0.3, 2.4], "log10_prefactor": 14.4}, {"step": "HI* → HI(g)", "times": "7", "rev-vdW-DF2": [0.29, 0.29, 11.8, 12.2, 12.4], "r²SCAN+rVV10": [0.27, 0.27, 12.0, 12.3, 12.6], "optB88-vdW": [0.33, 0.33, 11.4, 11.8, 12.1], "RPBE": [-0.02, 0.0, 13.0, 13.1, 13.1], "log10_prefactor": 14.7}]}]}, "competing_reactions": {"fastest_steps_of_each_reactant_and_ligand": {"TiI4*": [{"step": "TiI4* + AlI2* + I* → AlI4* + TiI3*", "note": "Its top isn't a converged saddle, but is held where a learned potential's was. No minimum was found for AlI3*, whose pieces stand for it.", "rev-vdW-DF2": [-0.85, 0.0, 12.3, 12.3, 12.2], "r²SCAN+rVV10": [-0.89, 0.0, 12.4, 12.3, 12.3], "optB88-vdW": [-0.62, 0.0, 12.6, 12.5, 12.4], "RPBE": [0.12, 0.38, 8.0, 8.7, 9.2], "log10_prefactor": 12.3}, {"step": "TiI4* + AlI2* → TiI3* + AlI2* + I*", "note": "Its top isn't a converged saddle, but is held where a learned potential's was. In DFT further bonds parted beyond its top. No minimum was found for AlI3*, whose pieces stand for it.", "rev-vdW-DF2": [-1.47, 0.01, 12.2, 12.2, 12.2], "r²SCAN+rVV10": [-1.61, 0.03, 11.9, 12.0, 12.0], "optB88-vdW": [-1.33, 0.0, 12.4, 12.4, 12.4], "RPBE": [-1.08, 0.32, 8.8, 9.4, 9.8], "log10_prefactor": 12.2}, {"step": "TiI4* + Al* → TiI3* + AlI*", "note": "Its top is the highest of several saddles.", "rev-vdW-DF2": [-2.21, 0.08, 11.1, 11.2, 11.3], "r²SCAN+rVV10": [-2.5, 0.06, 11.3, 11.4, 11.5], "optB88-vdW": [-2.07, 0.11, 10.7, 10.9, 11.1], "RPBE": [-1.93, 0.2, 9.8, 10.2, 10.5], "bonds_at_the_saddle": "Ti–I 2.68 Å, I–Al 4.38 Å", "log10_prefactor": 12.0}, {"step": "TiI4* → TiI4(g)", "rev-vdW-DF2": [0.99, 0.99, 7.0, 8.6, 9.7], "r²SCAN+rVV10": [0.96, 0.96, 7.3, 8.9, 10.0], "optB88-vdW": [1.12, 1.12, 5.6, 7.5, 8.8], "RPBE": [0.17, 0.17, 13.0, 13.1, 13.1], "log10_prefactor": 17.3}], "H2*": [{"step": "H2* → H2(g)", "rev-vdW-DF2": [0.05, 0.05, 11.7, 11.6, 11.5], "r²SCAN+rVV10": [0.04, 0.04, 11.8, 11.7, 11.6], "optB88-vdW": [0.06, 0.06, 11.6, 11.5, 11.5], "RPBE": [0.0, 0.0, 12.2, 12.0, 11.9], "log10_prefactor": 12.0}, {"step": "H2* → 2 H*", "values": "as above"}, {"step": "H2* + I* → HI* + H*", "note": "Its top isn't a converged saddle, but is held where a learned potential's was.", "rev-vdW-DF2": [0.65, 1.57, -0.3], "r²SCAN+rVV10": [0.64, 1.63, -5.8, -2.8, -0.8], "optB88-vdW": [0.7, 1.56, -5.0, -2.2, -0.3], "RPBE": [0.77, 1.54, -4.8, -2.0, -0.1], "log10_prefactor": 11.5}]}, "the_precursor_alone": {"about": "One dose and purge of the precursor on the clean face at 400 °C, in rev-vdW-DF2's simulation.", "gases_given_off_less_taken_up_per_nm2": {"TiI4(g)": -9.5, "TiI3(g)": 9.4, "AlI3(g)": 0.77, "AlI(g)": 0.12}, "left_on_each_nm2": {"TiI2*": 2.1, "AlI*": 0.78, "TiI3*": 0.56, "AlI2*": 0.2, "Al*": 0.19, "I*": 0.11}, "one_of_its_routes": "1/6 TiAl(s) + TiI4(g) → 1/6 AlI3(g) + 7/6 TiI3(g)", "steps": [{"step": "TiI4(g) → TiI4*", "values": "as above"}, {"step": "TiI4* → TiI3* + I*", "values": "as above"}, {"step": "TiI3* → TiI3(g)", "times": "7/6", "rev-vdW-DF2": [3.09, 3.09, -14.1, -8.6, -4.7], "r²SCAN+rVV10": [3.0, 3.0, -13.2, -7.8, -4.0], "optB88-vdW": [3.04, 3.04, -13.5, -8.1, -4.3], "RPBE": [1.87, 1.87, -1.2, 2.1, 4.4], "log10_prefactor": 18.6}, {"step": "TiAl(s) → Ti(s) + Al*", "times": "1/6", "values": "as above"}, {"step": "Ti(s) → Ti*", "times": "1/6", "values": "as above"}, {"step": "Al* + I* → AlI*", "times": "1/6", "values": "as above"}, {"step": "AlI* + I* → AlI2*", "times": "1/6", "values": "as above"}, {"step": "AlI2* + I* → AlI3(g)", "times": "1/6", "values": "as above"}, {"step": "Ti* + I* → TiI*", "times": "1/6", "values": "as above"}, {"step": "TiI* + I* → TiI2*", "times": "1/6", "values": "as above"}, {"step": "TiI2* + I* → TiI3*", "times": "1/6", "rev-vdW-DF2": [-0.22, 0.1, 11.0, 11.2, 11.3], "r²SCAN+rVV10": [-0.24, 0.11, 10.9, 11.1, 11.3], "optB88-vdW": [-0.19, 0.07, 11.3, 11.5, 11.6], "RPBE": [-0.03, 0.1, 11.0, 11.2, 11.4], "bonds_at_the_saddle": "Ti–I 4.63 Å", "log10_prefactor": 12.1}]}, "by_thermodynamics": {"about": "Each reactant's most favourable overall reaction by itself or with the film, whatever its rate, among the calculated solids and this network's gases, by rev-vdW-DF2's free energy at 300 °C.", "TiI4": "none", "AlI3": {"reaction": "5/2 TiAl(s) + AlI3(g) → 7/4 TiAl2(s) + 3/4 TiI4(g)", "electronic energy, and free energy at 200, 300 and 400 °C with each gas at 1 bar, in eV": {"rev-vdW-DF2": [-0.89, -0.61, -0.55, -0.5], "r²SCAN+rVV10": [-0.98, -0.7, -0.65, -0.6], "optB88-vdW": [-0.83, -0.56, -0.5, -0.45], "RPBE": [-0.82, -0.54, -0.49, -0.44]}, "agreement": "The functionals agree on the sign at 300 °C, where they differ by up to 0.16 eV, or 29% of its mean size."}, "H2": {"reaction": "2 TiAl(s) + H2(g) → TiAl2(s) + TiH2(s)", "electronic energy, and free energy at 200, 300 and 400 °C with each gas at 1 bar, in eV": {"rev-vdW-DF2": [-1.23, -0.45, -0.31, -0.16], "r²SCAN+rVV10": [-1.34, -0.57, -0.42, -0.27], "optB88-vdW": [-1.23, -0.45, -0.31, -0.16], "RPBE": [-0.86, -0.08, 0.07, 0.22]}, "agreement": "The functionals disagree on the sign at 300 °C, where they differ by up to 0.49 eV, or 177% of its mean size."}}, "decomposition_in_the_gas": {"method": "Single points in Gaussian bases in our DFT code, on PBE0-D3(BJ) structures, for the single steps that a search with the learned potential OrbMol-v2 found likeliest. Saddles have transition-state theory's rates, and bonds that break without one a ceiling, from rejoining at every collision. The rates are for 10 Pa of the vapour in 100 Pa of N2, and are forward ones alone, so less is lost where the products rejoin. Surfaces, chains and routes of several steps aren't counted, and can be far faster. Against 5 measured rates of silanes' and aluminium alkyls' eliminations at high pressure, the rates were off by a mean factor of 18.1 in ωB97M-V, 19.8 in PBE0-D3(BJ) and 86.0 in r²SCAN-D4. As free-energy barriers, in ωB97M-V, 8 differences between them of over 0.2 eV (0.68 on average) were 29% off, and 100% had the right sign. So ωB97M-V missed our pass mark (tenfold, with differences under 50% off and 85% right in sign). No transition metal's rate was checked, nor the slowing at low pressure. These rates aren't in the simulation.", "TiI4": {"fastest_at_400_°C": "TiI4 → TiI3 + I", "doubts": ["Some of these results are doubtful; see the notes after them."], "log10 of a ceiling on the calculated channels' forward rate per second at 200, 300 and 400 °C": {"ωB97M-V": [-5.8, -2.7, -0.6], "PBE0-D3(BJ)": [-9.5, -5.7, -3.1], "r²SCAN-D4": [-12.3, -7.9], "ωB97M(2)": [-12.8, -8.3, -5.2], "CCSD(T)": [-11.4, -7.2, -4.3]}, "notes_on_the_results": {"doubts": ["ωB97M-V's energy of TiI4 → TiI3 + I is 59 kJ/mol below CCSD(T)'s 280 (both electronic), so the main value is unsure."]}}, "AlI3": {"fastest_at_400_°C": "AlI3 → AlI2 + I", "log10 of a ceiling on the calculated channels' forward rate per second at 200, 300 and 400 °C": {"ωB97M-V": [-21.0, -15.3, -11.3], "PBE0-D3(BJ)": [-20.9, -15.2, -11.2], "r²SCAN-D4": [-20.4, -14.8, -10.9], "ωB97M(2)": [-22.0, -16.1, -12.0], "CCSD(T)": [-21.9, -16.1, -12.0]}, "notes_on_the_results": {"doubts": ["The splitting of Al2I6 isn't counted as decomposition. In ωB97M-V, 14.1% of the formula units in 10 Pa are single AlI3 at 100 °C, and 100% at 400 °C. The total lacks their reactions with each other, and the oligomers' own channels."]}}, "H2": {"fastest_at_400_°C": "H2 → 2 H", "log10 of a ceiling on the calculated channels' forward rate per second at 200, 300 and 400 °C": {"ωB97M-V": [-39.8, -31.6, -25.8], "PBE0-D3(BJ)": [-38.0, -30.1, -24.5], "r²SCAN-D4": [-39.4, -31.3, -25.6], "ωB97M(2)": [-39.8, -31.6, -25.8], "CCSD(T)": [-40.2, -31.9, -26.1]}}}}, "simulated_growth": {"about": "Simulated every 25 °C. Growth is the metal's atoms a nm² in the last cycle, and counts from 0.15. It's unlimited, as in chemical vapour deposition, if it's over 30 or if a dose of the precursor by itself still deposits over a quarter as much after 200 to 1,900 s of it, on the shared steps, which lack any traps or routes that this cycle's add. That deposit may then still be changing, by tenfold or more. What one reactant deposits otherwise is named at about that share, and etching is a net loss of the metal. Such rates assume an endless supply of gas. Self-limited growth needn't be saturated, since the cycle may clear the residues that stop a reactant by itself. A window is where growth is self-limited, the metal's share of the deposit is within 9 at.% of the film's, the precursor doesn't go on depositing with its residues, and no foreign solid is named. One is named only if it's favoured at the end of every dose (in unlimited growth, of the precursor's), among the elements and the incomplete set of compounds, nearly all binary, that were calculated. The face also has to hold over one atom a nm² of each of its foreign elements, even if only in whole ligands, so a solid may be favoured within a window too. Of several, the one that gains most for each of its atoms is named, though another may be more stable. All four functionals put every checked deposition from a halide, a carbonyl or RuO4 too far uphill, by about half of its enthalpy's mean size, so a lack of growth, or etching, may be false even where they agree.", "doubt": "TiI3 (which is assumed to be as volatile as TiBr3) leaves as fast as its vapour pressure in the model allows at 200 to 225 °C in r²SCAN+rVV10; 200 to 225 °C in optB88-vdW. That rate is an upper bound, and the pressure can be several powers of ten off, so any etching, onset or end of growth there is unsure. In rev-vdW-DF2 at 275 to 400 °C a dose converts or removes nearly all of the main solid in the one layer within reach, so with a deeper reach it might go on. Near or below the simulated amounts of I*, DFT's layers rebuild the face or react, so their saturation is unsure, and a real face may go on reacting.", "rev-vdW-DF2": {"outcomes": {"50 to 175 °C": "no growth of TiAl", "200 to 250 °C": "etching", "275 to 650 °C": "etching; a dose converts or removes nearly all of the main solid within reach, so the amounts may depend on that assumed depth"}, "°C": [100, 150, 200, 250, 300, 350, 400], "Ti in a cycle": [0, -0.03, -0.26, -0.47, -2.2, -7.5, -7.5], "Al in a cycle": [0, -0.03, -0.26, -0.47, -2.2, -7.5, -7.5], "Ti from the precursor alone": [0, 0, -0.049, -0.032, "etches all within reach", "etches all within reach", "etches all within reach"], "at_175_°C_where_the_cycles_give_no_growth": {"left_on_each_nm2": {"H*": 4.6, "Al*": 0.98}}}, "r²SCAN+rVV10": {"outcomes": {"50 to 75 °C": "no growth of TiAl", "125 to 200 °C": "no growth of TiAl", "225 to 300 °C": "etching", "325 to 650 °C": "etching; a dose converts or removes nearly all of the main solid within reach, so the amounts may depend on that assumed depth"}, "°C": [100, 150, 200, 250, 300, 350, 400], "Ti in a cycle": [-0.0081, 0, -0.071], "Al in a cycle": [0.01, 0, -0.071], "Ti from the precursor alone": [0, 0, -0.082, "etches all within reach", "etches all within reach", "etches all within reach", "etches all within reach"]}, "optB88-vdW": {"outcomes": {"50 to 150 °C": "no growth of TiAl", "175 to 225 °C": "etching", "250 to 650 °C": "etching; a dose converts or removes nearly all of the main solid within reach, so the amounts may depend on that assumed depth"}, "°C": [100, 150, 200, 250, 300, 350, 400], "Ti in a cycle": [0, -0.074, -0.47, -1.0, -7.5, -7.5, -7.5], "Al in a cycle": [0, -0.074, -0.47, -1.0, -7.5, -7.5, -7.5], "Ti from the precursor alone": [0, 0, -0.041, "etches all within reach", "etches all within reach", "etches all within reach", "etches all within reach"], "at_150_°C_where_the_cycles_give_no_growth": {"left_on_each_nm2": {"I*": 6.3, "AlI*": 5.8, "H*": 4.0, "Al*": 0.94}}}, "RPBE": {"outcomes": {"50 to 175 °C": "no growth of TiAl", "200 to 250 °C": "etching", "275 to 650 °C": "etching; a dose converts or removes nearly all of the main solid within reach, so the amounts may depend on that assumed depth"}, "°C": [100, 150, 200, 250, 300, 350, 400], "Ti in a cycle": [0, -0.012, -0.16, -2.8, -7.5, -7.5, -7.5], "Al in a cycle": [0, -0.012, -0.16, -2.8, -7.5, -7.5, -7.5], "Ti from the precursor alone": [0, 0, 0, 0, -0.019, -0.028, -0.049], "at_175_°C_where_the_cycles_give_no_growth": {"left_on_each_nm2": {"Al*": 0.91, "H*": 0.14}}}, "rev-vdW-DF2, if every adsorbate crowds every other": {"50 to 250 °C": "no growth of TiAl", "275 to 325 °C": "etching", "350 to 650 °C": "etching; a dose converts or removes nearly all of the main solid within reach, so the amounts may depend on that assumed depth"}, "rev-vdW-DF2, if a metal atom can join or leave the film with one halogen, as at a kink": {"50 to 100 °C": "no growth of TiAl", "125 to 150 °C": "no growth of TiAl; a dose converts or removes nearly all of the main solid within reach, so the amounts may depend on that assumed depth", "175 to 650 °C": "etching; a dose converts or removes nearly all of the main solid within reach, so the amounts may depend on that assumed depth"}}, "one_simulated_cycle": {"about": "Cycle 3 of rev-vdW-DF2's simulation at 400 °C, on each nm². Only the largest amounts are given.", "doses": [{"dose": "TiI4", "gases_given_off_less_taken_up": {"TiI3(g)": 14, "TiI4(g)": -13, "AlI3(g)": 1.3, "AlI(g)": 0.14, "H2(g)": 0.0063}, "left_after_its_purge": {"TiI2*": 2.1, "AlI*": 0.84, "TiI3*": 0.55, "Al*": 0.22, "AlI2*": 0.21, "I*": 0.12}, "change_in_solids": {"TiAl(s)": -3.9, "TiAl2(s)": 0.59, "Al3Ti(s)": 0.064}}, {"dose": "AlI3", "gases_given_off_less_taken_up": {"AlI(g)": 21, "AlI3(g)": -15, "TiI4(g)": 5.8, "TiI3(g)": 1.1, "I2(g)": 0.53, "I(g)": 0.07, "AlHI2(g)": 0.0079}, "left_after_its_purge": {"I*": 3.5, "AlI2*": 0.21, "AlI*": 0.054}, "change_in_solids": {"TiAl(s)": -3.6, "TiAl2(s)": -0.59, "Al3Ti(s)": -0.064}}, {"dose": "H2", "gases_given_off_less_taken_up": {"HI(g)": 3.7, "H2(g)": -1.9, "AlI3(g)": 0.045, "AlI(g)": 0.02}, "left_after_its_purge": {"Al*": 0.12, "AlI*": 0.077}, "change_in_solids": {}}]}, "simulated_window_up_to_400_°C": {"rev-vdW-DF2": "none", "r²SCAN+rVV10": "none", "optB88-vdW": "none", "RPBE": "none", "agreement": "No functional has one.", "rev-vdW-DF2, if every adsorbate crowds every other": "none", "rev-vdW-DF2, if the steps whose tops weren't found have no barrier": "none", "rev-vdW-DF2, if a metal atom can join or leave the film with one halogen, as at a kink": "none"}}